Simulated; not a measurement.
{"formula": "ScFeC2", "space_group": "P4/nmm", "property": "surface energy and work function", "of": {"face": "(1 0 0)", "termination": "ScFeC2, with ScFeC2 at 1.66 Å beneath it as cut"}, "method": {"name": "r²SCAN on a slab", "program": "dft", "known_error": "In our r²SCAN tests on four faces of Fe and Ni, work functions were 0.25 to 1.0 eV too low, and Fe's mean surface energy matched measurement; other magnets' are untested."}, "notes": ["The slab was started in the crystal's magnetic order, and no other was tried at the face.", "The surface stress is rough: in our test on one face of a metal, it went from 0.8 to 1.9 N/m with the mesh and the thickness.", "The moments are sizes, for each element's outermost atoms, however deep those lie. Each is within a sphere whose radius is about 0.4 of its atom's shortest bond, so a change in that bond at the face changes the value by that alone.", "The cut breaks 32.1 Sc–C (2.35 to 2.69 Å), 16.0 Sc–Sc (3.27 to 3.33 Å), 8.0 Fe–C (2.11 Å), 8.0 Fe–Fe (2.35 Å) and 8.0 Sc–Fe (3.10 Å) bonds per nm², for the two new faces together.", "The slab is bare and stoichiometric. A learned potential (PET-OMat) chose its cut and starting positions, from which r²SCAN relaxed it. A reconstruction may have been missed, and no other thickness was tried.", "The remaining notes are on the crystal's structure and ground state.", "r²SCAN puts the magnetic metals Cr, Fe and Co too low in energy beside many of their compounds, so one that has been made can seem unstable, most of all where that element is among its competing phases.", "r²SCAN can give a metal moments that are too large, or that the real one lacks, and can choose the wrong order."], "caution": "The crystal's structure or ground state is in some doubt; see the notes after the results.", "values": {"surface_energy_J_per_m2": 2.04, "work_function_eV": 3.61, "tensile_surface_stress_averaged_over_directions_N_per_m": 1.7, "outer_atoms_move_out_from_slab_middle_A": {"Sc": -0.18, "Fe": 0.04, "C": {"least": -0.18, "greatest": 0.08}}, "moment_within_spheres_of_topmost_atoms_μB": {"Fe": 2.78}, "their_moment_within_spheres_in_the_crystal_μB": {"Fe": 2.14}}, "structure": {"origin_choice": 2, "cell": {"a": 3.328, "c": 7.491}, "sites": [["Sc", "2c", 0.25, 0.25, 0.3484], ["Fe", "2a", 0.75, 0.25, 0], ["C", "2c", 0.25, 0.25, 0.6421], ["C", "2c", 0.25, 0.25, 0.8266]], "relaxed_in": "r²SCAN", "starting_structure": "a calculated one from the Materials Project", "slab": {"atoms": 64, "thickness_A": 13.3, "surface_cell": {"a": 3.33, "b": 14.98, "gamma": 90.0}}}, "ground_state": {"method": "r²SCAN", "program": "dft", "energy_above_hull_meV_per_atom": 39, "magnetic_order": "antiferromagnetic"}, "notes_on_the_results": {"notes": ["The remaining notes are on the crystal's structure and ground state.", "Learned potentials relaxed some other structures of this formula and put them higher, and DFT didn't calculate them, so one may still be lower."]}, "run_times": {"this_property": ["The learned potential PET-OMat, first guess at the structure, which DFT may not use (16 atoms): 10 s on 4 vCPUs (AMD EPYC).", "The learned potential PET-OMat, screening and relaxations of candidate slabs, 4 runs: from 43 s (at most 96 atoms, 1 face) to 5.4 min (at most 160 atoms, 4 faces) on 16 vCPUs (AMD EPYC), summing to 11 min.", "r²SCAN relaxation in a fixed cell, 3 runs (spin-polarised, cell with vacuum): from 20 s (16 atoms, 121 k-points, 5 steps) to 2.7 min (80 atoms, 24 k-points, 7 steps) on 16 vCPUs, summing to 4.8 min.", "r²SCAN single point, 6 runs (spin-polarised): from 17 s (16 atoms, 289 k-points, cell with vacuum) to 4.8 min (80 atoms, 48 k-points, cell with vacuum) on 16 vCPUs (AMD EPYC), summing to 11 min.", "Together these used 7.2 vCPU-hours.", "These runs were for 3 cuts of its faces together."]}}